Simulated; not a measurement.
{"formula": "Sc4InSnC2", "space_group": "P-6m2", "property": "optical response and colour of a metal", "method": {"name": "r²SCAN", "program": "dft", "known_error": "In our tests on 21 metals, its reflectance near 633 nm missed the measured one by 4 percentage points in the median, but by 19 to 28 in copper, TiN and AuAl₂, and in an earlier test by 38 in VN."}, "notes": ["The spectrum is that of independent particles, without local fields or spin–orbit coupling. The free electrons' damping isn't calculated, but taken as 0.1 eV. The transitions between bands are smeared by 0.1 eV, and their lifetimes, which would smooth peaks and dips, are left out.", "A reflectance is a flat surface's at normal incidence, and the colour is that of its mirror reflection in daylight. They and ε are means over polarisations. The film is free-standing and has that mean ε, and the sunlight is AM1.5G. The sphere is far smaller than the wavelength, and a value for a range is a mean over photon energy. The dip is the lowest clear local minimum from 390 to 750 nm, and its place is only rough.", "The lowest plasmon is taken as the first energy at which ε₁ rises through zero with an ε₂ under 2, or under 5 if that zero is sharp. The strongest peak of energy loss can lie far higher. Over 8 eV ε₁ often grazes zero, so the plasmon can be many eV wide, and another zero could have counted. Its energy hasn't been tested against measurement."], "values": {"unscreened_plasma_energy_of_free_electrons_eV": 4.3, "least_unscreened_plasma_energy_over_polarisations_eV": 0.35, "polarisation_of_plasmon_and_onset": "across c", "lowest_plasmon_eV": 13.01, "interband_onset_eV": null, "reflectance_percent": {"450 nm": 39, "550 nm": 51, "633 nm": 54, "650 nm": 55}, "permittivity_at_633_nm": {"ε1": -1.3, "ε2": 14}, "dip_in_reflectance": {"wavelength_nm": 400, "reflectance_percent": 37}, "interband_ε2": {"0.5 eV": 15, "0.75 eV": 16, "1 eV": 25, "1.25 eV": 20, "1.5 eV": 18, "2 eV": 14, "3 eV": 9.2, "5 eV": 8.2}, "plasmonic_quality_−ε1/ε2_at_633_nm": 0.09, "colour_CIELAB": {"L*": 76, "a*": -1, "b*": 12, "C*": 12}, "sunlight_absorbed_by_an_opaque_piece_percent": 47, "daylight_through_a_10_nm_film_percent": 37, "width_of_hyperbolic_range_eV": 0.44, "absorption_of_a_small_sphere_in_water_um2_per_um3": {"400 to 700 nm": 20, "700 to 1350 nm": 5.4}, "mean_interband_ε2_from_800_to_2500_nm": 19}, "structure": {"cell": {"a": 3.364, "c": 15.009}, "sites": [["Sc", "2g", 0, 0, 0.3332], ["Sc", "2h", "1/3", "2/3", 0.171], ["In", "1a", 0, 0, 0], ["Sn", "1d", "1/3", "2/3", 0.5], ["C", "2i", "2/3", "1/3", 0.2536]], "relaxed_in": "r²SCAN", "starting_structure": "a calculated one from the Open Quantum Materials Database"}, "ground_state": {"method": "r²SCAN", "program": "dft", "energy_above_hull_meV_per_atom": 3, "magnetic_order": "none"}, "notes_on_the_results": {"notes": ["The free electrons' plasma energy is 4.30 eV (5.3 across c and 0.3 along c). The plasmon is given for light polarised across c, where the crystal conducts best. That polarisation's ε₁ first rises through zero at 2.85 eV, but with an ε₂ of 7.9 that is too damped to count as a plasmon. The lowest zero that is sharp, or has little loss, is the plasmon at 13.01 eV.", "Up to 8 eV, the mean ε₂ of the transitions between bands has local peaks of 25 at 1.0 eV, 12 at 4.3 eV and 8.0 at 6.2 eV. For light polarised across c, the ε₂ of the transitions between bands is already over 1 at 0.3 eV, the lowest energy that is looked at, so no onset is given. A clear window, in which it stays under 1 just above the plasmon, is looked for only where the plasmon lies under 5 eV.", "At 633 nm, by axis, ε is −7.4 + 16i across c and 11 + 12i along c. Depending on the polarisation, it reflects 61% across c and 40% along c, a contrast of 21 points.", "The absorption of a small sphere of it in water has no strong, clear peak between 0.5 and 5 eV, but rises to 60 μm² per μm³ by 5 eV. The sphere's plasmon needs ε₁ near −3.5 and a small ε₂.", "From 0.3 eV, the lowest energy that is looked at, to 0.74 eV the crystal is hyperbolic: ε₁ is negative for one polarisation and positive for another, and in both larger in size than ε₂. The loss matters least at 0.37 eV, where ε is −156 + 57i across c and 33 + 6.4i along c. Its upper end is set by the positive ε₁, and just beyond it ε is 19 + 19i along c."]}, "run_times": {"this_property": ["r²SCAN single point with independent-particle optics (8 atoms, 507 k-points, 106 bands, k·p interpolation between the k-points): 72 s on 4 vCPUs (AMD EPYC)."]}}